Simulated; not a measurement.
{"material": "amorphous SiO₂/largely crystalline HfO₂ with an oxide layer of 50% B and 50% Sc", "family": "dipole layers between amorphous silica and largely crystalline hafnia", "design": {"dopant": "B", "codopant": "Sc", "share": 50}, "added_cations_1e14_per_cm2": {"B": 3.63, "Sc": 3.63}, "method": "Learned potentials made this structure. NEP89 quenched the two films, and PET-MAD relaxed them, and then, with every mass set to 25 u, melted the middle of the stack at 5000 K, held it at 3200 K for 4.5 ps, cooled it to 1400 K in 9 ps and then to 100 K, and relaxed it. r²SCAN at 500 eV (PAW, Γ point, dipole correction) then relaxed it for up to 12 steps, towards 0.12 eV/Å. Atoms tagged 0 stayed where the potentials put them, and those tagged 2 moved as one body. The undoped stacks' and crystalline oxides' values were calculated beforehand in the DFT code, with the same PAW files. A threshold shift is the vacuum step of a blank, which is the same stack with a layer of HfO₂, less this stack's.", "check_against_measurements": "This method missed its check: for six elements, differences between mean shifts were 0.32 V off, where 0.25 was allowed and predicting no change gives 0.44. That supports a large change's direction, and not its size. The other quantities are unchecked. No measured shift was compared for B. Measured with Sc alone, in other stacks: −0.05 V for a whole film of its oxide, with fixed charge taken out (Adachi et al., ECS Transactions 11(4), 157, 2007).", "limits": "There is no silicon channel, gate metal or fixed charge, and the layer was put at the interface by hand. The potentials have no explicit long-range electrostatics. PET-MAD's energies favour large dipoles more than r²SCAN's do, so it probably exaggerates differences between layers. The slab's free faces can set its gap. The melt's height is fixed by an assumed volume for each oxide, which the added thickness mostly repeats.", "note": "This is one small glass. Its step scatters from glass to glass by 0.6 to 1.2 V, depending on the layer, so only the mean of many is a prediction. A state's shares are as the DFT code divides it among the atoms, and another division would give other shares.", "zero_of_the_shifts": "The blank only adds HfO₂ to HfO₂, which should shift nothing, yet its vacuum step lies 0.26 ± 0.05 V from that of the stack with no layer, for an unknown cause. So the zero of these shifts is unsure by about that much, and those from the blank were mostly more negative than the measured ones. This layer's mean shift is negative from the blank and positive from the stack with no layer, so the calculation doesn't show which way it moves a threshold.", "threshold_shift_of_all_cells_V": {"mean": -0.208, "standard_error": 0.075, "cells": 126, "mean_from_the_stack_with_no_layer": 0.061}, "r2SCAN": {"vacuum_step_hafnia_less_silica_eV": -1.688, "slab_gap_eV": 3.336, "highest_filled_state_shares": {"Si": 0.03, "O": 0.95, "Hf": 0.0, "Sc": 0.02, "B": 0.0}, "lowest_empty_state_shares": {"Si": 0.0, "O": 0.38, "Hf": 0.62, "Sc": 0.0, "B": 0.0}, "threshold_shift_V": 0.528, "largest_force_left_eV_per_angstrom": 0.068, "dopants": {"B": {"effective_coordination_number": 2.96, "oxygen_bond_angstrom": 1.369, "share_of_its_oxygens_on_Si": 0.17, "share_of_its_oxygens_on_Hf": 0.67}, "Sc": {"effective_coordination_number": 5.32, "oxygen_bond_angstrom": 2.095, "share_of_its_oxygens_on_Si": 0.42, "share_of_its_oxygens_on_Hf": 0.63}}, "Si_O_Si_bridges": 43, "oxygens_on_one_Si": 10, "O_O_bonds": 0}, "structure_from_the_learned_potentials": {"cell_angstrom": [10.5, 10.5, 29.0], "elements": "Si Si O O Si O Si O Si Si O O O O O O Si O O Si O O Si O O O O O Si O O O O Si O O Si Si O O Si O Si Si O O Si Si O O O O O O Si O O O O O O O Si O O Si O Si Si O O Si O O O O O O Hf O Hf O O O Hf O O O O O O O Hf O O Hf O O O Hf O Hf Hf Hf Hf O Hf O Hf Hf O Hf O O O O O Hf O O Hf Hf O O Hf Hf O O O O O O O O O Hf Hf O O O Hf O Hf Hf O Sc O B B O O O O B Sc Sc B O Sc O O O O O", "tags": "01010000111000011101111001001111111001100001110001010110001110011110111022211112211121111122122211112122122121122121211221212111121112221121111211111111111111111111", "positions_angstrom": [[4.026, 0.804, 6.197], [8.403, 5.851, 11.479], [7.85, 9.579, 5.35], [7.961, 6.092, 9.932], [6.425, 9.243, 6.108], [7.815, 1.216, 8.564], [9.622, 6.257, 6.026], [5.628, 2.714, 8.844], [6.473, 7.692, 13.169], [4.291, 3.672, 12.143], [9.884, 6.455, 11.656], [0.784, 2.546, 5.506], [5.471, 4.987, 5.557], [0.204, 5.222, 5.325], [9.85, 6.064, 7.644], [5.998, 7.865, 9.78], [6.567, 1.592, 9.571], [2.047, 10.02, 9.702], [6.724, 6.075, 7.618], [6.545, 6.419, 9.21], [0.076, 3.961, 9.582], [3.937, 3.601, 10.554], [0.863, 2.645, 10.245], [9.876, 7.841, 5.679], [8.093, 5.905, 5.516], [6.693, 8.246, 17.274], [2.8, 4.302, 5.445], [1.184, 4.244, 7.518], [6.557, 9.221, 10.535], [5.86, 0.173, 10.106], [1.027, 6.434, 9.53], [2.06, 2.086, 9.236], [8.419, 4.306, 11.942], [4.72, 4.013, 9.173], [5.472, 5.332, 9.72], [3.598, 0.368, 7.73], [8.024, 10.09, 8.474], [0.65, 7.22, 10.948], [4.897, 7.572, 13.589], [4.524, 2.376, 6.04], [1.084, 0.961, 5.809], [5.212, 10.276, 5.724], [9.383, 9.387, 5.92], [0.899, 10.197, 10.863], [10.327, 3.895, 14.49], [3.731, 2.334, 12.958], [1.238, 4.073, 5.906], [2.177, 0.593, 8.519], [4.113, 4.438, 7.698], [5.873, 3.755, 12.459], [6.049, 7.687, 5.71], [1.937, 7.228, 11.899], [2.629, 0.649, 5.328], [8.072, 9.424, 9.943], [7.344, 3.118, 12.173], [6.734, 9.429, 7.71], [9.28, 9.691, 7.526], [1.032, 0.646, 7.396], [7.246, 2.283, 10.823], [3.448, 4.809, 12.908], [0.133, 8.768, 10.745], [10.432, 10.447, 5.227], [4.257, 4.004, 6.14], [7.889, 2.107, 13.29], [7.251, 6.512, 12.412], [1.494, 0.172, 13.919], [1.544, 10.252, 12.364], [0.467, 5.274, 8.538], [3.787, 1.858, 14.526], [6.584, 8.986, 12.146], [3.018, 0.408, 14.511], [6.55, 6.152, 6.023], [5.48, 9.848, 22.961], [7.946, 8.428, 21.618], [2.93, 9.971, 23.074], [6.45, 10.135, 19.309], [8.124, 3.47, 15.801], [0.199, 1.338, 21.021], [2.858, 3.03, 17.486], [10.453, 9.999, 23.117], [9.782, 1.425, 22.764], [2.488, 7.667, 15.293], [0.174, 8.202, 21.023], [8.731, 1.082, 18.75], [9.549, 4.762, 22.631], [8.78, 0.936, 16.25], [1.449, 1.361, 17.421], [9.719, 3.352, 18.207], [4.683, 4.166, 17.074], [0.186, 4.93, 20.876], [3.041, 6.629, 23.002], [7.97, 4.577, 21.447], [5.19, 1.366, 19.013], [0.545, 3.088, 22.911], [8.415, 6.454, 23.092], [6.701, 10.033, 21.391], [8.834, 9.123, 19.253], [5.284, 1.866, 15.134], [5.411, 4.847, 21.035], [2.83, 6.757, 17.341], [5.51, 1.372, 21.155], [8.196, 6.877, 16.376], [4.185, 8.311, 22.512], [1.875, 3.084, 21.385], [7.922, 9.946, 17.67], [2.698, 8.338, 21.098], [1.586, 10.034, 21.468], [1.838, 4.894, 17.343], [4.237, 1.125, 22.765], [0.142, 1.514, 18.928], [1.432, 6.746, 19.146], [9.607, 8.104, 22.669], [0.355, 6.514, 22.973], [5.43, 8.318, 20.916], [2.775, 4.876, 21.157], [9.614, 6.075, 15.25], [5.762, 1.815, 23.773], [5.533, 4.774, 19.029], [9.236, 8.562, 16.837], [8.632, 3.034, 23.473], [6.911, 6.403, 21.574], [0.331, 4.928, 18.778], [8.02, 0.944, 22.043], [1.452, 3.12, 19.332], [4.304, 5.012, 22.666], [9.191, 2.193, 14.72], [4.193, 6.359, 18.723], [1.389, 8.528, 17.09], [6.705, 6.439, 19.53], [3.461, 3.089, 22.835], [1.089, 10.048, 19.28], [3.918, 1.238, 17.352], [6.405, 1.114, 17.163], [5.533, 6.841, 22.948], [2.715, 1.22, 21.243], [1.668, 6.538, 21.404], [7.969, 2.59, 17.489], [3.861, 10.334, 19.455], [5.993, 4.367, 23.453], [6.646, 3.06, 18.948], [2.725, 10.196, 17.924], [7.126, 7.701, 14.709], [10.353, 8.178, 18.624], [6.822, 2.882, 22.533], [1.304, 3.16, 11.701], [1.655, 3.582, 13.54], [0.119, 1.121, 10.537], [0.021, 5.26, 14.654], [5.251, 5.278, 16.507], [4.05, 3.095, 19.201], [2.849, 2.932, 15.328], [5.724, 10.092, 15.488], [1.26, 5.59, 14.164], [1.542, 8.556, 15.665], [5.465, 8.073, 18.933], [2.924, 6.662, 13.433], [5.77, 0.844, 15.912], [4.412, 6.221, 15.971], [5.246, 8.229, 15.641], [0.598, 1.494, 14.101], [3.966, 8.586, 17.386], [6.552, 5.534, 16.88], [9.49, 6.317, 18.126], [0.927, 9.465, 14.885]]}, "structure_after_r2SCAN": {"cell_angstrom": [10.5, 10.5, 29.0], "elements": "Si Si O O Si O Si O Si Si O O O O O O Si O O Si O O Si O O O O O Si O O O O Si O O Si Si O O Si O Si Si O O Si Si O O O O O O Si O O O O O O O Si O O Si O Si Si O O Si O O O O O O Hf O Hf O O O Hf O O O O O O O Hf O O Hf O O O Hf O Hf Hf Hf Hf O Hf O Hf Hf O Hf O O O O O Hf O O Hf Hf O O Hf Hf O O O O O O O O O Hf Hf O O O Hf O Hf Hf O Sc O B B O O O O B Sc Sc B O Sc O O O O O", "tags": "01010000111000011101111001001111111001100001110001010110001110011110111022211112211121111122122211112122122121122121211221212111121112221121111211111111111111111111", "positions_angstrom": [[4.026, 0.804, 6.197], [8.403, 5.902, 11.449], [7.85, 9.579, 5.35], [7.984, 6.144, 9.904], [6.425, 9.243, 6.108], [7.815, 1.216, 8.564], [9.622, 6.257, 6.026], [5.628, 2.714, 8.844], [6.438, 7.775, 13.082], [4.206, 3.76, 12.058], [9.9, 6.468, 11.64], [0.784, 2.546, 5.506], [5.471, 4.987, 5.557], [0.204, 5.222, 5.325], [9.85, 6.064, 7.644], [5.976, 7.865, 9.762], [6.564, 1.597, 9.55], [2.026, 10.027, 9.701], [6.724, 6.075, 7.618], [6.552, 6.427, 9.198], [0.01, 3.968, 9.535], [3.863, 3.658, 10.479], [0.805, 2.654, 10.185], [9.876, 7.841, 5.679], [8.093, 5.905, 5.516], [6.597, 8.464, 17.139], [2.8, 4.302, 5.445], [1.184, 4.244, 7.518], [6.52, 9.244, 10.481], [5.831, 0.19, 10.055], [1.032, 6.437, 9.52], [2.038, 2.089, 9.227], [8.353, 4.358, 11.915], [4.733, 4.024, 9.151], [5.519, 5.312, 9.726], [3.598, 0.368, 7.73], [8.024, 10.09, 8.474], [0.631, 7.266, 10.899], [4.861, 7.664, 13.484], [4.524, 2.376, 6.04], [1.084, 0.961, 5.809], [5.212, 10.276, 5.724], [9.383, 9.387, 5.92], [0.836, 10.228, 10.81], [10.244, 4.109, 14.38], [3.604, 2.437, 12.857], [1.238, 4.073, 5.906], [2.177, 0.593, 8.519], [4.113, 4.438, 7.698], [5.789, 3.817, 12.379], [6.049, 7.687, 5.71], [1.941, 7.358, 11.812], [2.629, 0.649, 5.328], [8.052, 9.426, 9.938], [7.262, 3.18, 12.119], [6.734, 9.429, 7.71], [9.28, 9.691, 7.526], [1.032, 0.646, 7.396], [7.231, 2.298, 10.802], [3.378, 4.921, 12.802], [0.07, 8.799, 10.695], [10.432, 10.447, 5.227], [4.257, 4.004, 6.14], [7.773, 2.176, 13.261], [7.257, 6.599, 12.367], [1.377, 0.347, 13.83], [1.466, 10.353, 12.308], [0.467, 5.274, 8.538], [3.662, 2.02, 14.433], [6.542, 9.072, 12.092], [2.886, 0.574, 14.478], [6.55, 6.152, 6.023], [5.356, 10.098, 22.794], [7.822, 8.679, 21.451], [2.807, 10.222, 22.907], [6.332, 10.38, 19.147], [8.0, 3.69, 15.647], [0.074, 1.589, 20.855], [2.742, 3.27, 17.346], [10.33, 10.249, 22.95], [9.658, 1.675, 22.597], [2.403, 7.928, 15.127], [0.044, 8.435, 20.853], [8.599, 1.341, 18.626], [9.425, 5.012, 22.464], [8.74, 1.189, 16.16], [1.341, 1.608, 17.269], [9.618, 3.593, 18.031], [4.569, 4.381, 16.916], [0.064, 5.172, 20.713], [2.918, 6.879, 22.835], [7.846, 4.827, 21.28], [5.077, 1.612, 18.846], [0.422, 3.338, 22.744], [8.291, 6.705, 22.925], [6.578, 10.283, 21.224], [8.732, 9.384, 19.102], [5.169, 2.055, 14.991], [5.293, 5.096, 20.871], [2.713, 6.981, 17.172], [5.386, 1.623, 20.988], [8.123, 7.089, 16.268], [4.061, 8.561, 22.345], [1.751, 3.334, 21.218], [7.824, 10.186, 17.522], [2.574, 8.588, 20.931], [1.463, 10.285, 21.301], [1.726, 5.13, 17.181], [4.113, 1.375, 22.598], [0.016, 1.754, 18.76], [1.32, 6.974, 18.996], [9.483, 8.354, 22.502], [0.231, 6.765, 22.806], [5.3, 8.568, 20.752], [2.652, 5.126, 20.99], [9.573, 6.294, 15.161], [5.639, 2.065, 23.606], [5.419, 5.022, 18.865], [9.138, 8.799, 16.699], [8.509, 3.285, 23.306], [6.787, 6.653, 21.407], [0.222, 5.166, 18.62], [7.897, 1.195, 21.876], [1.332, 3.363, 19.169], [4.181, 5.262, 22.499], [9.121, 2.412, 14.612], [4.076, 6.601, 18.553], [1.281, 8.71, 16.945], [6.587, 6.684, 19.367], [3.337, 3.339, 22.668], [0.978, 10.283, 19.11], [3.819, 1.481, 17.197], [6.312, 1.348, 17.006], [5.41, 7.091, 22.781], [2.591, 1.47, 21.076], [1.544, 6.789, 21.236], [7.856, 2.845, 17.354], [3.737, 10.57, 19.282], [5.869, 4.618, 23.286], [6.521, 3.307, 18.802], [2.621, 10.439, 17.744], [7.066, 7.867, 14.614], [10.247, 8.423, 18.486], [6.698, 3.132, 22.366], [1.226, 3.209, 11.629], [1.564, 3.756, 13.43], [0.05, 1.139, 10.46], [-0.029, 5.471, 14.563], [5.136, 5.496, 16.354], [3.926, 3.336, 19.057], [2.739, 3.124, 15.203], [5.698, 10.295, 15.34], [1.222, 5.776, 14.092], [1.421, 8.761, 15.523], [5.335, 8.32, 18.765], [2.892, 6.792, 13.354], [5.697, 1.053, 15.756], [4.294, 6.442, 15.822], [5.172, 8.442, 15.501], [0.511, 1.688, 13.982], [3.867, 8.823, 17.214], [6.432, 5.756, 16.745], [9.37, 6.554, 18.007], [0.759, 9.67, 14.791]]}, "run_times": ["melt and quench of 2 cells with the learned potential PET-MAD, 64 runs (164 atoms): 2,344 to 6,112 s each on 4 vCPUs (AMD EPYC, Intel Xeon).", "r²SCAN relaxation, 128 runs (164 atoms): 100 to 1,274 s each on 16 vCPUs (AMD EPYC, Intel Xeon).", "HSE06 single point, 4 runs (164 atoms): 484 to 896 s each on 16 vCPUs (AMD EPYC, Intel Xeon)."]}